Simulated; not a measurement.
{"formula": "CoPdTeO6", "space_group": "P-31c", "property": "refractive index and optical absorption", "method": {"name": "r²SCAN+U by independent particles, moved to HSE06's gap, without excitons, local fields, phonons or spin–orbit coupling", "program": "dft", "known_error": "We have no test on magnets, and in our tests on 54 other crystals with direct gaps over 1.2 eV, it missed the refractive index measured below the gap by 3% on average."}, "notes": ["In a magnet one shift for all transitions is crude, and those within an ion's own shell, which colour many such crystals, are missing. If p, d or f levels of Te form a band edge, spin–orbit coupling mixes them, which can brighten a weak or forbidden transition, though not one that parity forbids.", "The onsets share the error of HSE06's gap. In our tests on 44 magnetic insulators of 3d metals, HSE06 missed the measured gap, mostly an edge of absorption, by 0.7 eV on average, and was usually too wide.", "Coordinates of k are in the reciprocal axes of the conventional cell.", "The remaining notes are on the crystal's structure and ground state.", "In our tests on oxides, the gap in r²SCAN with a U missed measured ones by 0.5 eV on average, and was about as often too wide as too narrow.", "r²SCAN+U can choose the wrong magnetic order, or give one to a crystal that really has none."], "structure": {"cell": {"a": 5.092, "c": 8.917}, "sites": [["Co", "2b", 0, 0, 0], ["Pd", "2c", "1/3", "2/3", 0.25], ["Te", "2d", "2/3", "1/3", 0.25], ["O", "12i", 0.0085, 0.3541, 0.6314]], "relaxed_in": "r²SCAN+U (U = 2.3 eV on Co)", "starting_structure": "a calculated one from the Alexandria database"}, "values": {"refractive_index_at_long_wavelengths": 2.4, "electronic_permittivity": 5.76, "refractive_index_at_589_nm": 2.56, "refractive_index_at_589_nm_by_polarisation": {"across c": 2.66, "along c": 2.35}, "birefringence_at_long_wavelengths": 0.249, "birefringence_at_589_nm": 0.307, "abbe_number": 9.7, "onset_of_direct_absorption_at_1_per_μm_eV": 3.01, "onset_above_band_gap_eV": 0.09, "onset_of_direct_absorption_at_10_per_μm_eV": 3.15, "direct_absorption_at_589_nm_per_μm": 0, "efficiency_of_an_ideal_solar_cell_0.5_μm_thick_by_direct_absorption_percent": 4.4}, "ground_state": {"method": "r²SCAN+U", "program": "dft", "energy_above_hull_meV_per_atom": 0, "magnetic_order": "antiferromagnetic"}, "notes_on_the_results": {"notes": ["Every transition is moved up by 1.09 eV, which makes the least direct gap 2.99 eV, as in HSE06. The band gap in HSE06 is 2.93 eV, and without phonons nothing is absorbed between the two.", "The transition across r²SCAN+U's least direct gap, at a point near k = (0.46, −0.21, 0.47), is weak: its Kane energy 2|p|²/m is 0.03 eV, as a mean over polarisations (0.03 across c and 0.02 along c). The first transition at that point whose mean Kane energy is 1 eV or more lies 3.02 eV higher.", "Up to 10 eV, the mean ε₂, smoothed, has peaks of 5.8 at 3.9 eV and 9.1 at 6.2 eV.", "Sunlight (AM1.5G) offers 2.3 mA/cm² above the band gap of 2.93 eV, of which a film 500 nm thick on a mirror, with no reflection at its front, absorbs 1.8 by direct transitions. With only the radiative loss of a perfect absorber with that gap, a film's efficiency would be 4.4%."]}, "run_times": {"this_property": ["HSE06 single point with band energies (18 atoms, 48 k-points, bands at 5 k-points, spin-polarised): 60 s on 16 vCPUs (AMD EPYC).", "r²SCAN+U single point with independent-particle optics, 2 runs (18 atoms, 320 k-points, spin-polarised): 42 s (1 k-point for the optics, 45 empty bands) and 16 min (67 empty bands) on 16 vCPUs (AMD EPYC).", "Together these used 4.8 vCPU-hours."]}}